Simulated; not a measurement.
{"formula": "K2PmDySe4", "space_group": "P2/m", "property": "refractive index and optical absorption", "method": {"name": "r²SCAN+rVV10 by independent particles, moved to HSE06's gap, without excitons, local fields, phonons or spin–orbit coupling", "program": "our DFT code", "known_error": "We have no test with 4f electrons held in the core, and in our tests on 54 other crystals with direct gaps over 1.2 eV, it missed the refractive index measured below the gap by 3% on average."}, "notes": ["The 4f electrons of Pm and Dy are held in the core, so every transition from or to them is missing, and the real crystal can absorb light below these onsets.", "The onsets share the error of HSE06's gap. In our tests on six semiconductors with 4f electrons in the core, HSE06's gap was narrower than the measured one, mostly an edge of absorption, by 0.35 eV on average and by up to 0.6.", "The remaining notes are on the crystal's structure and ground state.", "Pm and Dy are calculated as trivalent, with their 4f electrons held in the core, so those moments and levels are left out. Their PAW files are pslibrary's, regenerated with an added f projector that was set by agreement with VASP.", "The gap in r²SCAN+rVV10 is usually too narrow, but the 4f levels that are left out, above all Pr's and Tb's, can really lie inside a wide gap, and make the real one narrower still."], "values": {"refractive_index_at_long_wavelengths": 2.29, "electronic_permittivity": 5.26, "refractive_index_at_589_nm": 2.45, "refractive_index_at_589_nm_by_polarisation": {"perpendicular to the ab plane": 2.32, "along b": 2.51, "along a": 2.51}, "birefringence_at_long_wavelengths": 0.135, "birefringence_at_589_nm": 0.188, "abbe_number": null, "onset_of_direct_absorption_at_1_per_μm_eV": 3.31, "onset_above_band_gap_eV": 0.67, "onset_of_direct_absorption_at_10_per_μm_eV": 3.46, "direct_absorption_at_589_nm_per_μm": 0, "efficiency_of_an_ideal_solar_cell_0.5_μm_thick_by_direct_absorption_percent": 2.3}, "structure": {"cell": {"a": 7.317, "b": 4.224, "c": 7.944, "beta": 107.87}, "sites": [["K", "1a", 0, 0, 0], ["K", "1e", 0.5, 0.5, 0], ["Pm", "1f", 0, 0.5, 0.5], ["Dy", "1g", 0.5, 0, 0.5], ["Se", "2m", 0.2433, 0, 0.7116], ["Se", "2n", 0.2697, 0.5, 0.2913]], "relaxed_in": "r²SCAN+rVV10", "starting_structure": "a calculated one from the Alexandria database"}, "ground_state": {"method": "r²SCAN+rVV10", "program": "our DFT code", "energy_above_hull_meV_per_atom": 3, "magnetic_order_without_4f_moments": "none"}, "notes_on_the_results": {"notes": ["Every transition is moved up by 0.47 eV, which makes the least direct gap 2.65 eV, as in HSE06. That is also its band gap, to within 0.02 eV.", "The transition across r²SCAN+rVV10's least direct gap, at Γ, is weak: its Kane energy 2|p|²/m is 0.03 eV, as a mean over polarisations. That is summed over the 2 transitions within about 0.03 eV of the lowest. The first transition at that point whose mean Kane energy is 1 eV or more lies 0.73 eV higher.", "Direct absorption that is under 1 per μm, but can still matter in a thick piece, begins at the least direct gap of 2.65 eV.", "Some polarisation reaches 1 per μm at 3.28 eV, and at 3.40 eV all of them do, a spread of 0.12 eV. The first polarisation lies along b and the last perpendicular to the ab plane, 90° apart.", "Up to 10 eV, the mean ε₂, smoothed by 0.1 eV, has peaks of 8.7 at 4.0 eV, 8.2 at 6.7 eV and 8.3 at 7.5 eV.", "The mean index rises by 0.1420 from 656 to 486 nm, for an Abbe number of 10.2, which doesn't count, since the crystal absorbs at or near those wavelengths.", "Sunlight (AM1.5G) offers 4.6 mA/cm² above the band gap of 2.64 eV, of which a film 500 nm thick on a mirror, with no reflection at its front, absorbs 1.1. With only the radiative loss of a perfect absorber with that gap, a film's efficiency would be 2.3%."]}, "run_times": {"this_property": ["Our DFT code, HSE06 single point with band energies (8 atoms, 48 k-points, bands at 3 k-points): 1.7 min on 16 vCPUs (Intel Xeon).", "Our DFT code, r²SCAN+rVV10 single point with independent-particle optics (8 atoms, 80 k-points, 104 bands, k·p interpolation between the k-points): 81 s on 4 vCPUs (Intel Xeon).", "Our DFT code, r²SCAN+rVV10 single point with independent-particle optics (8 atoms, 80 k-points, 1 k-point for the optics, 26 empty bands): 38 s on 4 vCPUs (Intel Xeon).", "Together these used 35 vCPU-minutes."]}}